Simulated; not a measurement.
{"formula": "K3Tm2YSe6", "space_group": "C2/m", "property": "refractive index and optical absorption", "method": {"name": "r²SCAN+rVV10 by independent particles, moved to HSE06's gap, without excitons, local fields, phonons or spin–orbit coupling", "program": "our DFT code", "known_error": "We have no test with 4f electrons held in the core, and in our tests on 54 other crystals with direct gaps over 1.2 eV, it missed the refractive index measured below the gap by 3% on average."}, "notes": ["The 4f electrons of Tm are held in the core, so every transition from or to them is missing, and the real crystal can absorb light below these onsets.", "The onsets share the error of HSE06's gap. In our tests on six semiconductors with 4f electrons in the core, HSE06's gap was narrower than the measured one, mostly an edge of absorption, by 0.35 eV on average and by up to 0.6.", "Coordinates of k are in the reciprocal axes of the conventional cell.", "The remaining notes are on the crystal's structure and ground state.", "Tm is calculated as trivalent, with its 4f electrons held in the core, so their moment and levels are left out. Its PAW file is pslibrary's, regenerated with an added f projector that was set by agreement with VASP.", "Tm's empty 4f level may really lie below the conduction band, and narrow the gap.", "The gap in r²SCAN+rVV10 is usually too narrow, unless a real 4f level lies inside it."], "values": {"refractive_index_at_long_wavelengths": 2.27, "electronic_permittivity": 5.13, "refractive_index_at_589_nm": 2.4, "refractive_index_at_589_nm_by_polarisation": {"perpendicular to the ab plane": 2.29, "along a": 2.45, "along b": 2.45}, "birefringence_at_long_wavelengths": 0.115, "birefringence_at_589_nm": 0.157, "abbe_number": 12, "onset_of_direct_absorption_at_1_per_μm_eV": 3.66, "onset_above_band_gap_eV": 0.9, "onset_of_direct_absorption_at_10_per_μm_eV": 3.74, "direct_absorption_at_589_nm_per_μm": 0, "efficiency_of_an_ideal_solar_cell_0.5_μm_thick_by_direct_absorption_percent": 0.5}, "structure": {"cell": {"a": 7.16, "b": 12.403, "c": 7.916, "beta": 107.55}, "sites": [["K", "2a", 0, 0, 0], ["K", "4g", 0, 0.3342, 0], ["Tm", "4h", 0, 0.1668, 0.5], ["Y", "2d", 0, 0.5, 0.5], ["Se", "4i", 0.2314, 0, 0.7057], ["Se", "8j", 0.2372, 0.3314, 0.706]], "relaxed_in": "r²SCAN+rVV10", "starting_structure": "a calculated one from the Alexandria database"}, "ground_state": {"method": "r²SCAN+rVV10", "program": "our DFT code", "energy_above_hull_meV_per_atom": 1, "magnetic_order_without_4f_moments": "none"}, "notes_on_the_results": {"notes": ["Every transition is moved up by 0.51 eV, which makes the least direct gap 3.33 eV, as in HSE06. The band gap in HSE06 is 2.76 eV, and without phonons nothing is absorbed between the two.", "The transition across r²SCAN+rVV10's least direct gap, at a point near k = (0, 0.85, 0), is forbidden or nearly so: its Kane energy 2|p|²/m is under 0.01 eV. The first transition at that point whose mean Kane energy is 1 eV or more lies 0.52 eV higher.", "Direct absorption that is under 1 per μm, but can still matter in a thick piece, begins at the least direct gap of 3.33 eV.", "The polarisations' onsets lie close together: their spread, from where one reaches 1 per μm to where all do, is 0.05 eV.", "Up to 10 eV, the mean ε₂, smoothed by 0.1 eV, has peaks of 9.5 at 4.2 eV, 8.2 at 6.7 eV and 7.8 at 7.6 eV.", "Sunlight (AM1.5G) offers 3.4 mA/cm² above the band gap of 2.76 eV, of which a film 500 nm thick on a mirror, with no reflection at its front, absorbs 0.2 by direct transitions. With only the radiative loss of a perfect absorber with that gap, a film's efficiency would be 0.5%. With so indirect a gap a real film also absorbs with a phonon's help, as silicon does, and could be far more efficient."]}, "run_times": {"this_property": ["Our DFT code, HSE06 single point with band energies (12 atoms, 30 k-points, bands at 6 k-points): 2.2 min on 16 vCPUs (AMD EPYC).", "Our DFT code, r²SCAN+rVV10 single point with independent-particle optics (12 atoms, 60 k-points, 30-point k-mesh for the optics, 153 bands, k·p interpolation between the k-points): 3.5 min on 4 vCPUs (Intel Xeon).", "Our DFT code, r²SCAN+rVV10 single point with independent-particle optics (12 atoms, 60 k-points, 1 k-point for the optics, 41 empty bands): 77 s on 4 vCPUs (Intel Xeon).", "Together these used 54 vCPU-minutes."]}}